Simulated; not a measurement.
{"fragment": "SiH3SiHSiH3", "formula": "Si3H7", "face": "tetragonal MoSi₂(110)", "about": "Part of a network of reactions for the thermal atomic layer deposition of MoSi2 on itself. The slab was cut from the crystal at rev-vdW-DF2's lattice (a = 3.215, c = 7.867 Å), and is 6.8 Å thick, with its lowest 50% of atoms held and Mo and Si outermost. In rev-vdW-DF2 its surface energy is 8% above that of the lowest face that was tried, (112), at chemical potentials midway between those of the film's equilibria with its two neighbouring solids. In rev-vdW-DF2's tests of this slab with Cl, CO and an adatom, a finer k-mesh than the energies' moved an energy of adsorption by up to 0.005 eV (0.2%), a wider cell (where the site was the same) by 0.007 eV (0.3%), and more held layers by 0.04 eV (2.1%), where the percentages are of those energies' mean size. The film is taken to be this form of the crystal, though it may grow in another, or be amorphous.", "method": "Plane-wave PAW DFT. rev-vdW-DF2 made the structures and vibrations, from starts that learned potentials proposed, and r²SCAN+rVV10, optB88-vdW and RPBE are single points on those structures. optB88-vdW is close kin to rev-vdW-DF2, so their agreement shows little, and RPBE has no dispersion, so it binds large fragments too weakly. A star marks what is adsorbed. Each fragment is alone in its cell on a clean face, where a film that grows is crowded and rough. Energies are electronic, with no zero-point energy unless they say so. The slab is Mo28Si56, with its lowest 42 atoms held, in a cell of 1.25 nm² by 22.5 Å, with a dipole correction. Its k-mesh is 2×2 shifted for structures and 3×3 for energies, which are extrapolated from a Gaussian smearing of 0.2 eV. Each energy had a search for lower electronic states. rev-vdW-DF2's also tested for a magnet, and the other methods have spin only where it found one. Free molecules and solids were relaxed in rev-vdW-DF2 too, in cells and meshes of their own, and each method has one cutoff for them and the slab. Atoms count as bonded within 1.22 times the sum of their covalent radii plus 0.1 Å, and hollows of different stacking aren't told apart. Wavenumbers are with the slab held still, so by the reduced mass the stretch of a bond to one of its atoms is too low, by up to about half where that atom is much the lighter.", "search": "The learned potential PET-MAD relaxed 112 starts, which were made by docking it at random sites. It then tried 64 changes to the lowest. Another learned potential relaxed 144 more starts. DFT relaxed 5 of the proposed structures.", "known_errors": ["Against 9 binding energies of H, O and small molecules on Ru, Rh and Ir, derived from measurements, the mean absolute error was 0.33 eV (29% of the mean size) in rev-vdW-DF2, 0.49 (43%) in r²SCAN+rVV10, 0.33 (29%) in optB88-vdW and 0.29 (25%) in RPBE. In rev-vdW-DF2, all of them were too strong. RPBE's error is mostly that of NH₃ and two alkanes, which it binds too weakly or not at all. In rev-vdW-DF2, 7 differences between them of over 0.2 eV (0.61 on average) were 25% off, and 100% had the right sign. So rev-vdW-DF2 missed our pass mark (0.2 eV and 25%, with differences under 50% off and 85% right in sign). Trends between faces are barely tested. No measured case had a halogen, a precursor or a large ligand, or was on Mo or a compound.", "A random 75 early fragments were searched again, about three times as hard and from another seed. In rev-vdW-DF2 that found a state over 0.1 eV lower (3% of a mean formation energy) in 6 of them, by at most 0.8 eV. The larger ones among them had had about 50 to 65 starts on PET-MAD, where later ones have 112."], "first_starts_that_became_something_else_on_PET-MAD": {"SiH3SiHSiH2* + H*": 7, "SiH3SiSiH3* + H*": 4, "SiH3SiHSiH* + 2 H*": 2}, "formation_energy_eV": {"reaction": "3 SiH4(g) → SiH3SiHSiH3* + 2.5 H2(g)", "rev-vdW-DF2": -2.97, "r²SCAN+rVV10": -3.1, "optB88-vdW": -2.55, "RPBE": -1.58, "range": "1.52 eV, 60% of their mean size (0.55 eV without RPBE)", "signs": "agree"}, "in_rev-vdW-DF2": {"bonded": "Si to 1 Mo and 1 Si (×2); H to 1 Mo (×3); Si to 1 Mo and 2 Si", "bonds_to_the_slab_Å": {"Si1–Mo(s)": [2.55], "Si1–Si(s)": [2.61], "H2–Mo(s)": [1.82], "Si5–Si(s)": [2.41, 2.41], "Si5–Mo(s)": [2.71], "H6–Mo(s)": [1.86], "Si7–Mo(s)": [2.55], "Si7–Si(s)": [2.61], "H9–Mo(s)": [1.82]}, "own_bonds_Å": {"Si1–H2": 1.77, "Si1–H3": 1.5, "Si1–H4": 1.5, "Si1–Si5": 2.68, "Si5–H6": 1.72, "Si5–Si7": 2.68, "Si7–H8": 1.5, "Si7–H9": 1.77, "Si7–H10": 1.5}, "bader_charge_e": -0.58, "bader_charges_e": {"Si1": 1.62, "Si5": 0.15, "Si7": 1.62}, "work_function_eV": {"clean": 4.45, "with_it": 4.58}, "d_band_centre_of_the_bonded_atoms_when_clean_eV": -0.11, "largest_move_of_a_slab_atom_Å": 0.12, "wavenumbers_cm-1": "114 116 142 143 194 245 253 284 292 392 398 441 450 470 635 639 689 691 867 871 941 953 969 1334 1519 1524 2089 2091 2120 2122", "poses_and_their_eV_above_it_on_the_structures_mesh": [["Si to 1 Mo and 1 Si (×2); H to 1 Mo (×3); Si to 1 Mo and 2 Si", 0.0], ["Si to 1 Mo and 1 Si (×2); H to 1 Mo (×3); Si to 1 Mo and 2 Si", 0.18], ["Si to 1 Mo and 1 Si (×2); H to 1 Mo (×2); Si to 1 Mo and 2 Si", 0.34]], "structure_Å": "Si1 0.00 0.00 2.22; H2 1.68 -0.31 1.78; H3 -0.19 -1.22 3.08; H4 0.18 1.20 3.09; Si5 -2.66 0.12 1.91; H6 -2.97 -1.57 1.77; Si7 -5.17 1.00 2.22; H8 -4.87 2.20 3.06; H9 -6.84 1.40 1.78; H10 -5.46 -0.17 3.11; Si(s) -1.26 0.31 -0.04; Mo(s) 1.26 -0.21 0.01; Si(s) -3.89 0.81 -0.04; Mo(s) -3.00 -1.68 -0.09; Mo(s) -6.43 1.24 0.01"}, "doubts": ["Some of these results are doubtful; see the notes after them."], "notes_on_the_results": {"doubts": ["In DFT 2 of its 5 starts didn't stay whole, and the lowest of those became SiH3SiSiH3* + H*, so this minimum may be a high and short-lived one, whose energy is no guide to how strongly the face binds it."]}, "run_times": ["a search for a fragment's poses with the learned potential PET-MAD (94 atoms): 775 s on 16 vCPUs (Intel Xeon).", "relaxations with a learned potential, and not DFT (94 atoms): 24 s on one shared H100.", "rev-vdW-DF2 relaxation of a slab, 6 runs (84 to 94 atoms): 23 to 228 s each on 16 vCPUs (AMD EPYC, Intel Xeon).", "rev-vdW-DF2 single point on a slab, with a search for lower electronic states, 3 runs (84 to 94 atoms): 35 to 731 s each on 16 vCPUs (AMD EPYC, Intel Xeon).", "r²SCAN+rVV10 single point on a slab, with a search for lower electronic states, 2 runs (84 to 94 atoms): 100 to 251 s each on 16 vCPUs (AMD EPYC, Intel Xeon).", "optB88-vdW single point on a slab, with a search for lower electronic states, 2 runs (84 to 94 atoms): 47 to 63 s each on 16 vCPUs (AMD EPYC, Intel Xeon).", "RPBE single point on a slab, with a search for lower electronic states, 2 runs (84 to 94 atoms): 28 to 101 s each on 16 vCPUs (AMD EPYC, Intel Xeon).", "rev-vdW-DF2 force constants of an adsorbate by finite differences in the DFT code, 2 runs (94 atoms): 316 to 617 s each on 16 vCPUs (AMD EPYC, Intel Xeon)."]}